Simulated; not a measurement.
{"material": "amorphous Hf₀.₇B₀.₃O₁.₈₅ on GaN", "family": "amorphous insulators on GaN and silicon carbide", "design": {"channel": "GaN", "host": "Hf", "guest": "B", "share": 0.3, "nitrogen": 0}, "what": "one periodic stack of amorphous Hf₀.₇B₀.₃O₁.₈₅ and GaN(0001), with two interfaces", "formula": "Ga120Hf28B12H18N120O83", "method": "Quenched from the melt with the learned potential PET-MAD, and partly relaxed in r²SCAN with the channel's inner planes held. The barriers use this stack's line-up, HSE06 edges for the channel, and dielectric-dependent PBE0 edges for the vibrating glass. The channel is two mirrored halves, whose backs are capped with hydrogen and face each other across a gap.", "check_against_measurements": {"summary": "Barriers for holes were compared with 18 photoemission values from three groups, mostly of simple oxides on GaN. A change of insulator within one group's values was 0.63 eV off, against 1.03 eV for predicting no change, but among the metal oxides alone it was hardly better than predicting no change. Barriers for electrons failed the same check (1.6 eV off, no better than no change), and oxynitrides, the interface's own dipole and the other properties are unchecked.", "properties": {"barrier for holes": {"bar": "missed, with an error in a change of 0.63 eV, where 0.5 was allowed and predicting no change gives 1.03", "least_change_taken_as_resolved": "0.65 eV"}}, "failed": {"barrier for electrons": "an error in a change of 1.63 eV, against a bar of 0.50 and 1.60 for predicting no change"}}, "known_limit": "Against 12 measured cases on GaN and SiC, ten of this method's conduction edges were within about 0.8 eV, as often high as low. MgO's was about 3 eV too low, and that of an oxide of Al and Ti 1.5 eV too high. So a change in the barrier for electrons between insulators was no better than predicting none.", "caveats": ["By our own rule, a cell is partly crystallised if its cations' strongest Bragg peak is over half a perfect crystal's. Glassy ones have 0.15 to 0.4 of it, and some lie between.", "The hybrid's gaps of these glasses can miss those of real films by about 2 eV either way. Silica's is 9.9 eV against a measured 8.9 (Afanas'ev and Stesmans, 2000), and MgO's barriers on GaN are 2.3 eV for holes and 0.1 for electrons, against a measured 1.2 and 2.8 (Supardan and colleagues, 2019)."], "against_photoemission": "This very pair wasn't compared. In the check's HfO₂ on GaN, the barrier for holes is 0.31 eV above the median of 2 series of measurements (whose values span 1.3 eV). This design may miss by another amount.", "quench_ps": 13.8, "partly_crystallised": false, "strongest_bragg_peak_of_the_cations": 0.206, "barriers_ev": {"electrons": 2.325, "holes": 1.334}, "r2scan_gap_at_one_k_point_ev": 2.344, "largest_force_left_ev_angstrom": 0.166, "structure_from_learned_potential": {"lattice_angstrom": [[9.567, 5.524, 0.0], [-9.567, 5.524, 0.0], [0.0, 0.0, 45.506]], "sites_fractional": [["Ga", 0.0008, 0.4995, 0.609], ["Ga", 0.1694, 0.8349, 0.6172], ["Ga", 0.997, 0.9975, 0.6162], ["Ga", 0.1694, 0.338, 0.6173], ["Ga", 0.3426, 0.6715, 0.6187], ["Ga", 0.3339, 0.1664, 0.6149], ["Ga", 0.5008, 0.4945, 0.6155], ["Ga", 0.6656, 0.8311, 0.616], ["Ga", 0.5041, 0.9998, 0.6185], ["Ga", 0.6638, 0.3297, 0.6181], ["Ga", 0.8327, 0.6661, 0.6166], ["Ga", 0.834, 0.1666, 0.6183], ["N", 0.1714, 0.6672, 0.604], ["N", 0.3371, 0.9997, 0.6026], ["N", 0.1645, 0.168, 0.6032], ["N", 0.3354, 0.5025, 0.6027], ["N", 0.5013, 0.8338, 0.602], ["N", 0.5006, 0.33, 0.6011], ["N", 0.6651, 0.6636, 0.602], ["N", 0.8328, 0.0001, 0.6027], ["N", 0.6695, 0.1674, 0.6033], ["N", 0.8322, 0.4978, 0.603], ["N", 0.0014, 0.8319, 0.6022], ["N", 0.0019, 0.3332, 0.6018], ["Ga", 0.1699, 0.669, 0.5594], ["Ga", 0.3348, 0.0002, 0.5599], ["Ga", 0.1663, 0.1669, 0.5598], ["Ga", 0.3338, 0.5008, 0.56], ["Ga", 0.5002, 0.8337, 0.5597], ["Ga", 0.5003, 0.333, 0.559], ["Ga", 0.6661, 0.6665, 0.5595], ["Ga", 0.833, 0.0001, 0.5598], ["Ga", 0.6667, 0.1664, 0.5605], ["Ga", 0.8309, 0.4994, 0.5591], ["Ga", 0.0003, 0.8333, 0.5596], ["Ga", 0.0, 0.331, 0.5588], ["N", 0.0, 0.5, 0.5454], ["N", 0.1667, 0.8333, 0.5454], ["N", 0.0, 0.0, 0.5454], ["N", 0.1667, 0.3333, 0.5454], ["N", 0.3333, 0.6667, 0.5454], ["N", 0.3333, 0.1667, 0.5454], ["N", 0.5, 0.5, 0.5454], ["N", 0.6667, 0.8333, 0.5454], ["N", 0.5, 0.0, 0.5454], ["N", 0.6667, 0.3333, 0.5454], ["N", 0.8333, 0.6667, 0.5454], ["N", 0.8333, 0.1667, 0.5454], ["Ga", 0.0, 0.5, 0.5024], ["Ga", 0.1667, 0.8333, 0.5024], ["Ga", 0.0, 0.0, 0.5024], ["Ga", 0.1667, 0.3333, 0.5024], ["Ga", 0.3333, 0.6667, 0.5024], ["Ga", 0.3333, 0.1667, 0.5024], ["Ga", 0.5, 0.5, 0.5024], ["Ga", 0.6667, 0.8333, 0.5024], ["Ga", 0.5, 0.0, 0.5024], ["Ga", 0.6667, 0.3333, 0.5024], ["Ga", 0.8333, 0.6667, 0.5024], ["Ga", 0.8333, 0.1667, 0.5024], ["N", 0.1667, 0.6667, 0.4884], ["N", 0.3333, 1.0, 0.4884], ["N", 0.1667, 0.1667, 0.4884], ["N", 0.3333, 0.5, 0.4884], ["N", 0.5, 0.8333, 0.4884], ["N", 0.5, 0.3333, 0.4884], ["N", 0.6667, 0.6667, 0.4884], ["N", 0.8333, 1.0, 0.4884], ["N", 0.6667, 0.1667, 0.4884], ["N", 0.8333, 0.5, 0.4884], ["N", 0.0, 0.8333, 0.4884], ["N", 1.0, 0.3333, 0.4884], ["Ga", 0.1667, 0.6667, 0.4454], ["Ga", 0.3333, 1.0, 0.4454], ["Ga", 0.1667, 0.1667, 0.4454], ["Ga", 0.3333, 0.5, 0.4454], ["Ga", 0.5, 0.8333, 0.4454], ["Ga", 0.5, 0.3333, 0.4454], ["Ga", 0.6667, 0.6667, 0.4454], ["Ga", 0.8333, 1.0, 0.4454], ["Ga", 0.6667, 0.1667, 0.4454], ["Ga", 0.8333, 0.5, 0.4454], ["Ga", 0.0, 0.8333, 0.4454], ["Ga", 1.0, 0.3333, 0.4454], ["N", 0.0, 0.5, 0.4313], ["N", 0.1667, 0.8333, 0.4313], ["N", 0.0, 0.0, 0.4313], ["N", 0.1667, 0.3333, 0.4313], ["N", 0.3333, 0.6667, 0.4313], ["N", 0.3333, 0.1667, 0.4313], ["N", 0.5, 0.5, 0.4313], ["N", 0.6667, 0.8333, 0.4313], ["N", 0.5, 0.0, 0.4313], ["N", 0.6667, 0.3333, 0.4313], ["N", 0.8333, 0.6667, 0.4313], ["N", 0.8333, 0.1667, 0.4313], ["Ga", 0.0, 0.5, 0.3883], ["Ga", 0.1667, 0.8333, 0.3883], ["Ga", 0.0, 0.0, 0.3883], ["Ga", 0.1667, 0.3333, 0.3883], ["Ga", 0.3333, 0.6667, 0.3883], ["Ga", 0.3333, 0.1667, 0.3883], ["Ga", 0.5, 0.5, 0.3883], ["Ga", 0.6667, 0.8333, 0.3883], ["Ga", 0.5, 0.0, 0.3883], ["Ga", 0.6667, 0.3333, 0.3883], ["Ga", 0.8333, 0.6667, 0.3883], ["Ga", 0.8333, 0.1667, 0.3883], ["N", 0.1667, 0.6667, 0.3742], ["N", 0.3333, 1.0, 0.3742], ["N", 0.1667, 0.1667, 0.3742], ["N", 0.3333, 0.5, 0.3742], ["N", 0.5, 0.8333, 0.3742], ["N", 0.5, 0.3333, 0.3742], ["N", 0.6667, 0.6667, 0.3742], ["N", 0.8333, 1.0, 0.3742], ["N", 0.6667, 0.1667, 0.3742], ["N", 0.8333, 0.5, 0.3742], ["N", 0.0, 0.8333, 0.3742], ["N", 1.0, 0.3333, 0.3742], ["H", 0.3333, 1.0, 0.3518], ["H", 0.1667, 0.1667, 0.3518], ["H", 0.3333, 0.5, 0.3518], ["H", 0.5, 0.8333, 0.3518], ["H", 0.6667, 0.6667, 0.3518], ["H", 0.6667, 0.1667, 0.3518], ["H", 0.8333, 0.5, 0.3518], ["H", 0.0, 0.8333, 0.3518], ["H", 1.0, 0.3333, 0.3518], ["Ga", 0.9958, 0.4921, 0.9973], ["Ga", 0.164, 0.8254, 0.9992], ["Ga", 0.9906, 0.9882, 0.0001], ["Ga", 0.1618, 0.3265, 0.9989], ["Ga", 0.3239, 0.6566, 0.0005], ["Ga", 0.3289, 0.1657, 0.0007], ["Ga", 0.5051, 0.5129, 0.0024], ["Ga", 0.6522, 0.8112, 0.0008], ["Ga", 0.49, 0.991, 0.9989], ["Ga", 0.6632, 0.3256, 0.001], ["Ga", 0.8364, 0.6628, 0.0038], ["Ga", 0.8258, 0.1609, 0.9986], ["N", 0.1594, 0.6567, 0.0143], ["N", 0.3283, 0.9975, 0.0136], ["N", 0.1588, 0.1599, 0.0133], ["N", 0.3271, 0.4914, 0.0143], ["N", 0.4924, 0.8266, 0.0134], ["N", 0.4995, 0.337, 0.0129], ["N", 0.6739, 0.6646, 0.018], ["N", 0.8202, 0.9904, 0.0121], ["N", 0.659, 0.1554, 0.0139], ["N", 0.8308, 0.4885, 0.0144], ["N", 0.0043, 0.8321, 0.0154], ["N", 0.9945, 0.325, 0.0125], ["Ga", 0.1652, 0.6652, 0.0568], ["Ga", 0.3324, 0.9991, 0.0567], ["Ga", 0.1654, 0.166, 0.0566], ["Ga", 0.3319, 0.4987, 0.0572], ["Ga", 0.4992, 0.833, 0.0567], ["Ga", 0.5005, 0.3343, 0.0568], ["Ga", 0.668, 0.667, 0.0592], ["Ga", 0.8315, 0.999, 0.0562], ["Ga", 0.6658, 0.1645, 0.0569], ["Ga", 0.8337, 0.498, 0.0571], ["Ga", 0.0017, 0.8341, 0.0575], ["Ga", 0.9993, 0.3328, 0.0562], ["N", 0.0, 0.5, 0.0711], ["N", 0.1667, 0.8333, 0.0711], ["N", 0.0, 0.0, 0.0711], ["N", 0.1667, 0.3333, 0.0711], ["N", 0.3333, 0.6667, 0.0711], ["N", 0.3333, 0.1667, 0.0711], ["N", 0.5, 0.5, 0.0711], ["N", 0.6667, 0.8333, 0.0711], ["N", 0.5, 0.0, 0.0711], ["N", 0.6667, 0.3333, 0.0711], ["N", 0.8333, 0.6667, 0.0711], ["N", 0.8333, 0.1667, 0.0711], ["Ga", 0.0, 0.5, 0.1141], ["Ga", 0.1667, 0.8333, 0.1141], ["Ga", 0.0, 0.0, 0.1141], ["Ga", 0.1667, 0.3333, 0.1141], ["Ga", 0.3333, 0.6667, 0.1141], ["Ga", 0.3333, 0.1667, 0.1141], ["Ga", 0.5, 0.5, 0.1141], ["Ga", 0.6667, 0.8333, 0.1141], ["Ga", 0.5, 0.0, 0.1141], ["Ga", 0.6667, 0.3333, 0.1141], ["Ga", 0.8333, 0.6667, 0.1141], ["Ga", 0.8333, 0.1667, 0.1141], ["N", 0.1667, 0.6667, 0.1282], ["N", 0.3333, 1.0, 0.1282], ["N", 0.1667, 0.1667, 0.1282], ["N", 0.3333, 0.5, 0.1282], ["N", 0.5, 0.8333, 0.1282], ["N", 0.5, 0.3333, 0.1282], ["N", 0.6667, 0.6667, 0.1282], ["N", 0.8333, 1.0, 0.1282], ["N", 0.6667, 0.1667, 0.1282], ["N", 0.8333, 0.5, 0.1282], ["N", 0.0, 0.8333, 0.1282], ["N", 1.0, 0.3333, 0.1282], ["Ga", 0.1667, 0.6667, 0.1712], ["Ga", 0.3333, 1.0, 0.1712], ["Ga", 0.1667, 0.1667, 0.1712], ["Ga", 0.3333, 0.5, 0.1712], ["Ga", 0.5, 0.8333, 0.1712], ["Ga", 0.5, 0.3333, 0.1712], ["Ga", 0.6667, 0.6667, 0.1712], ["Ga", 0.8333, 1.0, 0.1712], ["Ga", 0.6667, 0.1667, 0.1712], ["Ga", 0.8333, 0.5, 0.1712], ["Ga", 0.0, 0.8333, 0.1712], ["Ga", 1.0, 0.3333, 0.1712], ["N", 0.0, 0.5, 0.1853], ["N", 0.1667, 0.8333, 0.1853], ["N", 0.0, 0.0, 0.1853], ["N", 0.1667, 0.3333, 0.1853], ["N", 0.3333, 0.6667, 0.1853], ["N", 0.3333, 0.1667, 0.1853], ["N", 0.5, 0.5, 0.1853], ["N", 0.6667, 0.8333, 0.1853], ["N", 0.5, 0.0, 0.1853], ["N", 0.6667, 0.3333, 0.1853], ["N", 0.8333, 0.6667, 0.1853], ["N", 0.8333, 0.1667, 0.1853], ["Ga", 0.0, 0.5, 0.2283], ["Ga", 0.1667, 0.8333, 0.2283], ["Ga", 0.0, 0.0, 0.2283], ["Ga", 0.1667, 0.3333, 0.2283], ["Ga", 0.3333, 0.6667, 0.2283], ["Ga", 0.3333, 0.1667, 0.2283], ["Ga", 0.5, 0.5, 0.2283], ["Ga", 0.6667, 0.8333, 0.2283], ["Ga", 0.5, 0.0, 0.2283], ["Ga", 0.6667, 0.3333, 0.2283], ["Ga", 0.8333, 0.6667, 0.2283], ["Ga", 0.8333, 0.1667, 0.2283], ["N", 0.1667, 0.6667, 0.2424], ["N", 0.3333, 1.0, 0.2424], ["N", 0.1667, 0.1667, 0.2424], ["N", 0.3333, 0.5, 0.2424], ["N", 0.5, 0.8333, 0.2424], ["N", 0.5, 0.3333, 0.2424], ["N", 0.6667, 0.6667, 0.2424], ["N", 0.8333, 1.0, 0.2424], ["N", 0.6667, 0.1667, 0.2424], ["N", 0.8333, 0.5, 0.2424], ["N", 0.0, 0.8333, 0.2424], ["N", 1.0, 0.3333, 0.2424], ["H", 0.3333, 1.0, 0.2648], ["H", 0.1667, 0.1667, 0.2648], ["H", 0.3333, 0.5, 0.2648], ["H", 0.5, 0.8333, 0.2648], ["H", 0.6667, 0.6667, 0.2648], ["H", 0.6667, 0.1667, 0.2648], ["H", 0.8333, 0.5, 0.2648], ["H", 0.0, 0.8333, 0.2648], ["H", 1.0, 0.3333, 0.2648], ["O", 0.5716, 0.6438, 0.7836], ["Hf", 0.0111, 0.295, 0.6878], ["O", 0.4488, 0.9745, 0.9583], ["O", 0.1617, 0.3252, 0.9573], ["O", 0.2106, 0.4414, 0.7129], ["O", 0.7345, 0.7509, 0.8206], ["O", 0.7315, 0.8189, 0.8889], ["O", 0.2113, 0.111, 0.9082], ["O", 0.0424, 0.9929, 0.7543], ["O", 0.5969, 0.2321, 0.7153], ["O", 0.4655, 0.1008, 0.7567], ["O", 0.1331, 0.7391, 0.9054], ["O", 0.3616, 0.2609, 0.7696], ["Hf", 0.4571, 0.135, 0.9323], ["O", 0.0445, 0.6275, 0.8321], ["Hf", 0.8527, 0.9181, 0.8552], ["O", 0.7563, 0.6749, 0.7191], ["Hf", 0.8841, 0.0251, 0.7407], ["Hf", 0.1484, 0.9082, 0.8866], ["O", 0.1771, 0.3794, 0.6576], ["O", 0.9462, 0.961, 0.9618], ["O", 0.9355, 0.783, 0.8602], ["O", 0.6585, 0.4728, 0.815], ["O", 0.3825, 0.6838, 0.6593], ["Hf", 0.8186, 0.8068, 0.681], ["Hf", 0.7292, 0.1691, 0.862], ["Hf", 0.5634, 0.5719, 0.7375], ["O", 0.6415, 0.2658, 0.9614], ["O", 0.7429, 0.922, 0.7088], ["O", 0.7919, 0.508, 0.917], ["O", 0.6392, 0.451, 0.753], ["B", 0.3408, 0.6552, 0.8609], ["B", 0.176, 0.7581, 0.829], ["O", 0.2706, 0.6292, 0.7456], ["O", 0.2114, 0.8598, 0.8492], ["B", 0.0467, 0.9329, 0.8026], ["O", 0.9158, 0.3722, 0.711], ["O", 0.0622, 0.0683, 0.8678], ["Hf", 0.9706, 0.278, 0.797], ["O", 0.1814, 0.8477, 0.6571], ["B", 0.9685, 0.9554, 0.9331], ["O", 0.7332, 0.0057, 0.8494], ["Hf", 0.48, 0.2795, 0.6831], ["O", 0.3418, 0.1906, 0.9602], ["B", 0.7054, 0.7507, 0.7902], ["O", 0.3179, 0.1566, 0.6558], ["O", 0.7418, 0.2982, 0.7724], ["Hf", 0.8644, 0.6296, 0.8319], ["Hf", 0.6567, 0.4174, 0.8874], ["O", 0.5438, 0.6547, 0.9721], ["Hf", 0.0213, 0.444, 0.8594], ["O", 0.1534, 0.285, 0.9003], ["Hf", 0.1775, 0.1873, 0.8281], ["O", 0.0755, 0.2943, 0.8372], ["O", 0.939, 0.593, 0.7511], ["Hf", 0.1601, 0.9844, 0.6784], ["O", 0.8912, 0.2588, 0.8878], ["O", 0.7887, 0.8233, 0.7675], ["O", 0.9742, 0.0651, 0.9161], ["O", 0.9925, 0.8563, 0.9199], ["B", 0.0972, 0.1323, 0.8974], ["O", 0.4664, 0.667, 0.8501], ["O", 0.4691, 0.4496, 0.655], ["O", 0.6346, 0.3242, 0.6573], ["Hf", 0.5642, 0.2906, 0.7839], ["Hf", 0.3173, 0.7964, 0.9298], ["O", 0.8169, 0.6664, 0.6559], ["B", 0.4591, 0.1866, 0.8449], ["O", 0.1604, 0.8404, 0.7498], ["O", 0.6568, 0.1815, 0.9169], ["O", 0.5162, 0.7796, 0.9315], ["O", 0.4944, 0.1625, 0.818], ["O", 0.0497, 0.4625, 0.7822], ["Hf", 0.9425, 0.7762, 0.7466], ["O", 0.1889, 0.0242, 0.8008], ["O", 0.5622, 0.2141, 0.8667], ["Hf", 0.539, 0.686, 0.8943], ["O", 0.9986, 0.8609, 0.7058], ["Hf", 0.3652, 0.5144, 0.6802], ["O", 0.5256, 0.9836, 0.6574], ["O", 0.6744, 0.8296, 0.6566], ["O", 0.995, 0.4833, 0.956], ["O", 0.5226, 0.9839, 0.7189], ["Hf", 0.5522, 0.8705, 0.6867], ["B", 0.2933, 0.3405, 0.7786], ["Hf", 0.1447, 0.6622, 0.7692], ["O", 0.4951, 0.6724, 0.7091], ["O", 0.8771, 0.198, 0.6567], ["O", 0.1682, 0.7857, 0.9598], ["O", 0.8479, 0.2903, 0.8304], ["B", 0.4528, 0.6526, 0.9489], ["O", 0.9801, 0.9971, 0.8162], ["B", 0.2627, 0.5057, 0.7395], ["O", 0.3212, 0.6417, 0.9594], ["Hf", 0.2542, 0.0529, 0.7544], ["O", 0.0146, 0.1536, 0.7118], ["O", 0.98, 0.7887, 0.7967], ["Hf", 0.5283, 0.5473, 0.8257], ["Hf", 0.3071, 0.3131, 0.9293], ["O", 0.4853, 0.3182, 0.9142], ["O", 0.368, 0.7222, 0.8877], ["O", 0.1465, 0.2532, 0.785], ["Hf", 0.789, 0.3996, 0.736], ["O", 0.9917, 0.9748, 0.6571], ["O", 0.8488, 0.1264, 0.7701], ["Hf", 0.014, 0.3304, 0.927], ["O", 0.5849, 0.5368, 0.87], ["O", 0.4574, 0.4183, 0.7086], ["B", 0.5283, 0.0992, 0.7296], ["O", 0.8549, 0.6641, 0.9653], ["O", 0.2991, 0.101, 0.7111], ["B", 0.7151, 0.2192, 0.9445], ["O", 0.8303, 0.4741, 0.8611], ["O", 0.8222, 0.2012, 0.9552], ["O", 0.3499, 0.9732, 0.906], ["O", 0.4273, 0.5321, 0.9274], ["O", 0.0847, 0.4897, 0.9012], ["O", 0.2219, 0.5683, 0.8484], ["O", 0.3544, 0.3896, 0.8104], ["Hf", 0.9683, 0.6473, 0.936], ["O", 0.2487, 0.7683, 0.8044], ["O", 0.3317, 0.4582, 0.7583], ["O", 0.3445, 0.1973, 0.8509]]}, "structure_after_r2scan": {"lattice_angstrom": [[9.567, 5.524, 0.0], [-9.567, 5.524, 0.0], [0.0, 0.0, 45.506]], "sites_fractional": [["Ga", 0.0016, 0.5017, 0.6096], ["Ga", 0.1704, 0.8378, 0.6173], ["Ga", 0.9992, 0.0012, 0.6163], ["Ga", 0.1706, 0.3422, 0.6174], ["Ga", 0.3438, 0.6745, 0.6182], ["Ga", 0.3353, 0.1695, 0.6147], ["Ga", 0.5007, 0.497, 0.6154], ["Ga", 0.6668, 0.8349, 0.6164], ["Ga", 0.5052, 0.0028, 0.6182], ["Ga", 0.6645, 0.3324, 0.618], ["Ga", 0.8332, 0.6695, 0.6172], ["Ga", 0.8358, 0.171, 0.6186], ["N", 0.1719, 0.67, 0.6039], ["N", 0.3378, 0.0023, 0.6026], ["N", 0.1661, 0.1717, 0.6033], ["N", 0.3362, 0.5052, 0.6024], ["N", 0.5033, 0.8371, 0.6019], ["N", 0.5015, 0.3331, 0.601], ["N", 0.6659, 0.6669, 0.6024], ["N", 0.8345, 0.0037, 0.603], ["N", 0.6709, 0.1705, 0.6032], ["N", 0.8333, 0.5014, 0.6033], ["N", 0.0023, 0.8348, 0.6024], ["N", 0.0034, 0.3361, 0.6017], ["Ga", 0.1698, 0.6692, 0.5595], ["Ga", 0.335, 0.0005, 0.5599], ["Ga", 0.1663, 0.1675, 0.56], ["Ga", 0.3337, 0.5009, 0.5599], ["Ga", 0.5007, 0.8342, 0.5597], ["Ga", 0.5003, 0.3333, 0.559], ["Ga", 0.6662, 0.6669, 0.5597], ["Ga", 0.8332, 0.0006, 0.5601], ["Ga", 0.667, 0.1668, 0.5605], ["Ga", 0.8309, 0.4999, 0.5594], ["Ga", 0.0003, 0.8336, 0.5598], ["Ga", 0.0002, 0.3314, 0.5589], ["N", 0.0, 0.5, 0.5454], ["N", 0.1667, 0.8333, 0.5454], ["N", 0.0, 0.0, 0.5454], ["N", 0.1667, 0.3333, 0.5454], ["N", 0.3333, 0.6667, 0.5454], ["N", 0.3333, 0.1667, 0.5454], ["N", 0.5, 0.5, 0.5454], ["N", 0.6667, 0.8333, 0.5454], ["N", 0.5, 0.0, 0.5454], ["N", 0.6667, 0.3333, 0.5454], ["N", 0.8333, 0.6667, 0.5454], ["N", 0.8333, 0.1667, 0.5454], ["Ga", 0.0, 0.5, 0.5024], ["Ga", 0.1667, 0.8333, 0.5024], ["Ga", 0.0, 0.0, 0.5024], ["Ga", 0.1667, 0.3333, 0.5024], ["Ga", 0.3333, 0.6667, 0.5024], ["Ga", 0.3333, 0.1667, 0.5024], ["Ga", 0.5, 0.5, 0.5024], ["Ga", 0.6667, 0.8333, 0.5024], ["Ga", 0.5, 0.0, 0.5024], ["Ga", 0.6667, 0.3333, 0.5024], ["Ga", 0.8333, 0.6667, 0.5024], ["Ga", 0.8333, 0.1667, 0.5024], ["N", 0.1667, 0.6667, 0.4884], ["N", 0.3333, 1.0, 0.4884], ["N", 0.1667, 0.1667, 0.4884], ["N", 0.3333, 0.5, 0.4884], ["N", 0.5, 0.8333, 0.4884], ["N", 0.5, 0.3333, 0.4884], ["N", 0.6667, 0.6667, 0.4884], ["N", 0.8333, 1.0, 0.4884], ["N", 0.6667, 0.1667, 0.4884], ["N", 0.8333, 0.5, 0.4884], ["N", 0.0, 0.8333, 0.4884], ["N", 1.0, 0.3333, 0.4884], ["Ga", 0.1667, 0.6667, 0.4454], ["Ga", 0.3333, 1.0, 0.4454], ["Ga", 0.1667, 0.1667, 0.4454], ["Ga", 0.3333, 0.5, 0.4454], ["Ga", 0.5, 0.8333, 0.4454], ["Ga", 0.5, 0.3333, 0.4454], ["Ga", 0.6667, 0.6667, 0.4454], ["Ga", 0.8333, 1.0, 0.4454], ["Ga", 0.6667, 0.1667, 0.4454], ["Ga", 0.8333, 0.5, 0.4454], ["Ga", 0.0, 0.8333, 0.4454], ["Ga", 1.0, 0.3333, 0.4454], ["N", 0.0, 0.5, 0.4313], ["N", 0.1667, 0.8333, 0.4313], ["N", 0.0, 0.0, 0.4313], ["N", 0.1667, 0.3333, 0.4313], ["N", 0.3333, 0.6667, 0.4313], ["N", 0.3333, 0.1667, 0.4313], ["N", 0.5, 0.5, 0.4313], ["N", 0.6667, 0.8333, 0.4313], ["N", 0.5, 0.0, 0.4313], ["N", 0.6667, 0.3333, 0.4313], ["N", 0.8333, 0.6667, 0.4313], ["N", 0.8333, 0.1667, 0.4313], ["Ga", 0.0, 0.5, 0.3883], ["Ga", 0.1667, 0.8333, 0.3883], ["Ga", 0.0, 0.0, 0.3883], ["Ga", 0.1667, 0.3333, 0.3883], ["Ga", 0.3333, 0.6667, 0.3883], ["Ga", 0.3333, 0.1667, 0.3883], ["Ga", 0.5, 0.5, 0.3883], ["Ga", 0.6667, 0.8333, 0.3883], ["Ga", 0.5, 0.0, 0.3883], ["Ga", 0.6667, 0.3333, 0.3883], ["Ga", 0.8333, 0.6667, 0.3883], ["Ga", 0.8333, 0.1667, 0.3883], ["N", 0.1667, 0.6667, 0.3742], ["N", 0.3333, 1.0, 0.3742], ["N", 0.1667, 0.1667, 0.3742], ["N", 0.3333, 0.5, 0.3742], ["N", 0.5, 0.8333, 0.3742], ["N", 0.5, 0.3333, 0.3742], ["N", 0.6667, 0.6667, 0.3742], ["N", 0.8333, 1.0, 0.3742], ["N", 0.6667, 0.1667, 0.3742], ["N", 0.8333, 0.5, 0.3742], ["N", 0.0, 0.8333, 0.3742], ["N", 1.0, 0.3333, 0.3742], ["H", 0.3333, 1.0, 0.3518], ["H", 0.1667, 0.1667, 0.3518], ["H", 0.3333, 0.5, 0.3518], ["H", 0.5, 0.8333, 0.3518], ["H", 0.6667, 0.6667, 0.3518], ["H", 0.6667, 0.1667, 0.3518], ["H", 0.8333, 0.5, 0.3518], ["H", 0.0, 0.8333, 0.3518], ["H", 1.0, 0.3333, 0.3518], ["Ga", 0.9981, 0.4962, 0.9975], ["Ga", 0.1663, 0.8295, 0.9995], ["Ga", 0.9921, 0.9918, 0.9999], ["Ga", 0.1641, 0.3303, 0.9988], ["Ga", 0.3261, 0.6605, 0.0002], ["Ga", 0.331, 0.1697, 0.0005], ["Ga", 0.5068, 0.5163, 0.0023], ["Ga", 0.6547, 0.8154, 0.0004], ["Ga", 0.4926, 0.9955, 0.9988], ["Ga", 0.6654, 0.3296, 0.001], ["Ga", 0.8378, 0.6665, 0.0032], ["Ga", 0.8284, 0.1647, 0.9982], ["N", 0.1618, 0.6605, 0.0143], ["N", 0.3308, 0.0018, 0.0137], ["N", 0.1607, 0.1632, 0.0132], ["N", 0.329, 0.4952, 0.0143], ["N", 0.4944, 0.8304, 0.0134], ["N", 0.5017, 0.3402, 0.013], ["N", 0.6756, 0.668, 0.0179], ["N", 0.822, 0.9941, 0.0122], ["N", 0.6618, 0.1596, 0.0138], ["N", 0.8328, 0.4928, 0.0142], ["N", 0.0059, 0.8359, 0.0153], ["N", 0.9967, 0.3285, 0.0125], ["Ga", 0.1655, 0.6655, 0.0568], ["Ga", 0.3326, 0.9997, 0.0567], ["Ga", 0.1656, 0.1663, 0.0565], ["Ga", 0.332, 0.4991, 0.0572], ["Ga", 0.4993, 0.8335, 0.0566], ["Ga", 0.5007, 0.3347, 0.0568], ["Ga", 0.6682, 0.6673, 0.0591], ["Ga", 0.8313, 0.9993, 0.0562], ["Ga", 0.6661, 0.1649, 0.0568], ["Ga", 0.8339, 0.4988, 0.057], ["Ga", 0.0017, 0.8344, 0.0574], ["Ga", 0.9996, 0.3332, 0.0561], ["N", 0.0, 0.5, 0.0711], ["N", 0.1667, 0.8333, 0.0711], ["N", 0.0, 0.0, 0.0711], ["N", 0.1667, 0.3333, 0.0711], ["N", 0.3333, 0.6667, 0.0711], ["N", 0.3333, 0.1667, 0.0711], ["N", 0.5, 0.5, 0.0711], ["N", 0.6667, 0.8333, 0.0711], ["N", 0.5, 0.0, 0.0711], ["N", 0.6667, 0.3333, 0.0711], ["N", 0.8333, 0.6667, 0.0711], ["N", 0.8333, 0.1667, 0.0711], ["Ga", 0.0, 0.5, 0.1141], ["Ga", 0.1667, 0.8333, 0.1141], ["Ga", 0.0, 0.0, 0.1141], ["Ga", 0.1667, 0.3333, 0.1141], ["Ga", 0.3333, 0.6667, 0.1141], ["Ga", 0.3333, 0.1667, 0.1141], ["Ga", 0.5, 0.5, 0.1141], ["Ga", 0.6667, 0.8333, 0.1141], ["Ga", 0.5, 0.0, 0.1141], ["Ga", 0.6667, 0.3333, 0.1141], ["Ga", 0.8333, 0.6667, 0.1141], ["Ga", 0.8333, 0.1667, 0.1141], ["N", 0.1667, 0.6667, 0.1282], ["N", 0.3333, 1.0, 0.1282], ["N", 0.1667, 0.1667, 0.1282], ["N", 0.3333, 0.5, 0.1282], ["N", 0.5, 0.8333, 0.1282], ["N", 0.5, 0.3333, 0.1282], ["N", 0.6667, 0.6667, 0.1282], ["N", 0.8333, 1.0, 0.1282], ["N", 0.6667, 0.1667, 0.1282], ["N", 0.8333, 0.5, 0.1282], ["N", 0.0, 0.8333, 0.1282], ["N", 1.0, 0.3333, 0.1282], ["Ga", 0.1667, 0.6667, 0.1712], ["Ga", 0.3333, 1.0, 0.1712], ["Ga", 0.1667, 0.1667, 0.1712], ["Ga", 0.3333, 0.5, 0.1712], ["Ga", 0.5, 0.8333, 0.1712], ["Ga", 0.5, 0.3333, 0.1712], ["Ga", 0.6667, 0.6667, 0.1712], ["Ga", 0.8333, 1.0, 0.1712], ["Ga", 0.6667, 0.1667, 0.1712], ["Ga", 0.8333, 0.5, 0.1712], ["Ga", 0.0, 0.8333, 0.1712], ["Ga", 1.0, 0.3333, 0.1712], ["N", 0.0, 0.5, 0.1853], ["N", 0.1667, 0.8333, 0.1853], ["N", 0.0, 0.0, 0.1853], ["N", 0.1667, 0.3333, 0.1853], ["N", 0.3333, 0.6667, 0.1853], ["N", 0.3333, 0.1667, 0.1853], ["N", 0.5, 0.5, 0.1853], ["N", 0.6667, 0.8333, 0.1853], ["N", 0.5, 0.0, 0.1853], ["N", 0.6667, 0.3333, 0.1853], ["N", 0.8333, 0.6667, 0.1853], ["N", 0.8333, 0.1667, 0.1853], ["Ga", 0.0, 0.5, 0.2283], ["Ga", 0.1667, 0.8333, 0.2283], ["Ga", 0.0, 0.0, 0.2283], ["Ga", 0.1667, 0.3333, 0.2283], ["Ga", 0.3333, 0.6667, 0.2283], ["Ga", 0.3333, 0.1667, 0.2283], ["Ga", 0.5, 0.5, 0.2283], ["Ga", 0.6667, 0.8333, 0.2283], ["Ga", 0.5, 0.0, 0.2283], ["Ga", 0.6667, 0.3333, 0.2283], ["Ga", 0.8333, 0.6667, 0.2283], ["Ga", 0.8333, 0.1667, 0.2283], ["N", 0.1667, 0.6667, 0.2424], ["N", 0.3333, 1.0, 0.2424], ["N", 0.1667, 0.1667, 0.2424], ["N", 0.3333, 0.5, 0.2424], ["N", 0.5, 0.8333, 0.2424], ["N", 0.5, 0.3333, 0.2424], ["N", 0.6667, 0.6667, 0.2424], ["N", 0.8333, 1.0, 0.2424], ["N", 0.6667, 0.1667, 0.2424], ["N", 0.8333, 0.5, 0.2424], ["N", 0.0, 0.8333, 0.2424], ["N", 1.0, 0.3333, 0.2424], ["H", 0.3333, 1.0, 0.2648], ["H", 0.1667, 0.1667, 0.2648], ["H", 0.3333, 0.5, 0.2648], ["H", 0.5, 0.8333, 0.2648], ["H", 0.6667, 0.6667, 0.2648], ["H", 0.6667, 0.1667, 0.2648], ["H", 0.8333, 0.5, 0.2648], ["H", 0.0, 0.8333, 0.2648], ["H", 1.0, 0.3333, 0.2648], ["O", 0.5773, 0.6656, 0.7842], ["Hf", 0.0133, 0.3195, 0.6876], ["O", 0.4552, 0.9877, 0.9583], ["O", 0.1689, 0.3354, 0.9575], ["O", 0.214, 0.4632, 0.7129], ["O", 0.7404, 0.7735, 0.8211], ["O", 0.7419, 0.8414, 0.8897], ["O", 0.2216, 0.1284, 0.9078], ["O", 0.0498, 0.0168, 0.7529], ["O", 0.6027, 0.2556, 0.7153], ["O", 0.4723, 0.1224, 0.7564], ["O", 0.1397, 0.7534, 0.9055], ["O", 0.3684, 0.283, 0.77], ["Hf", 0.4647, 0.1501, 0.9321], ["O", 0.052, 0.6501, 0.8293], ["Hf", 0.8621, 0.9398, 0.8557], ["O", 0.7619, 0.6918, 0.7198], ["Hf", 0.8868, 0.0452, 0.7414], ["Hf", 0.1561, 0.9233, 0.8871], ["O", 0.1794, 0.3917, 0.6574], ["O", 0.9471, 0.9757, 0.9616], ["O", 0.9429, 0.8034, 0.8604], ["O", 0.6659, 0.4936, 0.8156], ["O", 0.3855, 0.6916, 0.6583], ["Hf", 0.825, 0.8198, 0.6815], ["Hf", 0.7361, 0.1865, 0.8628], ["Hf", 0.5664, 0.5909, 0.738], ["O", 0.6486, 0.2763, 0.9611], ["O", 0.7494, 0.9373, 0.7089], ["O", 0.8019, 0.5187, 0.9169], ["O", 0.6437, 0.4738, 0.7541], ["B", 0.3495, 0.6795, 0.8622], ["B", 0.1865, 0.7794, 0.8285], ["O", 0.2745, 0.651, 0.7457], ["O", 0.2173, 0.8776, 0.8494], ["B", 0.0533, 0.957, 0.8037], ["O", 0.9205, 0.4062, 0.7085], ["O", 0.0723, 0.091, 0.8676], ["Hf", 0.9766, 0.2986, 0.7974], ["O", 0.1832, 0.8534, 0.6572], ["B", 0.9758, 0.9727, 0.9332], ["O", 0.7397, 0.024, 0.85], ["Hf", 0.4812, 0.2936, 0.6829], ["O", 0.3489, 0.2035, 0.9602], ["B", 0.7107, 0.773, 0.7907], ["O", 0.3213, 0.1633, 0.6554], ["O", 0.75, 0.3211, 0.7705], ["Hf", 0.8734, 0.6513, 0.8319], ["Hf", 0.6655, 0.4381, 0.8872], ["O", 0.5453, 0.6586, 0.9721], ["Hf", 0.0284, 0.4643, 0.86], ["O", 0.1653, 0.304, 0.9001], ["Hf", 0.1874, 0.213, 0.8283], ["O", 0.0859, 0.3221, 0.8376], ["O", 0.9451, 0.6157, 0.7529], ["Hf", 0.1663, 0.9926, 0.6785], ["O", 0.9002, 0.2776, 0.888], ["O", 0.7946, 0.8448, 0.768], ["O", 0.9857, 0.0845, 0.9161], ["O", 0.0017, 0.8745, 0.9202], ["B", 0.1083, 0.1513, 0.8971], ["O", 0.4704, 0.6829, 0.8511], ["O", 0.4667, 0.4555, 0.6548], ["O", 0.6329, 0.3312, 0.6569], ["Hf", 0.572, 0.3093, 0.7836], ["Hf", 0.3255, 0.811, 0.9302], ["O", 0.8195, 0.6771, 0.6565], ["B", 0.4701, 0.2122, 0.8446], ["O", 0.1677, 0.8619, 0.7508], ["O", 0.6637, 0.1914, 0.9165], ["O", 0.5264, 0.7936, 0.9329], ["O", 0.5026, 0.1833, 0.818], ["O", 0.0571, 0.4806, 0.7817], ["Hf", 0.9498, 0.7981, 0.7473], ["O", 0.1949, 0.0482, 0.8013], ["O", 0.5733, 0.2381, 0.8665], ["Hf", 0.5507, 0.7069, 0.8948], ["O", 0.0054, 0.8726, 0.7059], ["Hf", 0.3672, 0.5267, 0.6803], ["O", 0.5285, 0.9918, 0.6571], ["O", 0.6795, 0.8409, 0.6569], ["O", 0.9986, 0.4928, 0.9564], ["O", 0.5357, 0.0093, 0.7185], ["Hf", 0.5603, 0.8867, 0.6874], ["B", 0.3007, 0.3632, 0.7789], ["Hf", 0.1512, 0.6831, 0.7705], ["O", 0.4977, 0.6888, 0.709], ["O", 0.8801, 0.214, 0.6568], ["O", 0.1735, 0.7954, 0.96], ["O", 0.8531, 0.308, 0.8309], ["B", 0.4579, 0.6625, 0.9488], ["O", 0.9863, 0.0217, 0.8166], ["B", 0.2672, 0.5281, 0.7394], ["O", 0.3259, 0.6524, 0.9592], ["Hf", 0.2599, 0.074, 0.7546], ["O", 0.0099, 0.1791, 0.7126], ["O", 0.9867, 0.8145, 0.7971], ["Hf", 0.5365, 0.5689, 0.8261], ["Hf", 0.3161, 0.3285, 0.9293], ["O", 0.4961, 0.3353, 0.9147], ["O", 0.383, 0.75, 0.8886], ["O", 0.1532, 0.275, 0.7854], ["Hf", 0.7953, 0.4293, 0.7351], ["O", 0.9991, 0.9855, 0.6572], ["O", 0.8531, 0.1445, 0.7713], ["Hf", 0.0215, 0.3432, 0.9267], ["O", 0.598, 0.5611, 0.8707], ["O", 0.4656, 0.4379, 0.7087], ["B", 0.5373, 0.1226, 0.7295], ["O", 0.86, 0.6763, 0.9648], ["O", 0.3033, 0.1166, 0.7109], ["B", 0.7208, 0.2274, 0.9444], ["O", 0.8431, 0.4979, 0.8612], ["O", 0.8276, 0.2093, 0.9552], ["O", 0.3564, 0.9876, 0.9063], ["O", 0.4336, 0.5469, 0.9268], ["O", 0.0936, 0.5059, 0.9021], ["O", 0.2274, 0.6016, 0.85], ["O", 0.3621, 0.4156, 0.8101], ["Hf", 0.976, 0.6585, 0.9362], ["O", 0.2638, 0.7932, 0.8045], ["O", 0.3367, 0.4789, 0.7579], ["O", 0.3586, 0.2286, 0.8505]]}, "definitions": "The barrier for holes is the channel's valence edge less the insulator's, and that for electrons is the insulator's conduction edge less the channel's. By our own rule, the glass's valence edge passes over one filled level for every 20 anions, which in oxides usually puts it 0.2 to 0.7 eV under the highest, and with nitrogen can put it further. Its conduction edge passes over up to as many empty levels that are spread over fewer than ten atoms.", "run_times": ["r²SCAN and HSE06 on the channel's crystal (4 atoms): 11 s on 16 vCPUs (Intel Xeon).", "melt, quench and vibrations of the glass with PET-MAD, 6 runs (114 atoms): 2,538 to 2,713 s each on 4 vCPUs (AMD EPYC).", "r²SCAN relaxation of the glass in the DFT code, 6 runs (114 atoms): 170 to 969 s each on 16 vCPUs (AMD EPYC, Intel Xeon).", "levels of the glass in the DFT code, once with HSE06 and twice with dielectric-dependent PBE0, 6 runs (114 atoms): 505 to 909 s each on 16 vCPUs (AMD EPYC, Intel Xeon).", "melt and quench of the insulator on the channel with PET-MAD, 10 runs (291 atoms): 1,188 to 1,873 s each on 16 vCPUs (AMD EPYC).", "r²SCAN relaxation of the stack in the DFT code, 10 runs (381 atoms): 717 to 1,431 s each on 16 vCPUs (Intel Xeon)."]}